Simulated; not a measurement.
{"formula": "Cs2CuICl6", "space_group": "I4/mmm", "property": "refractive index and optical absorption", "method": {"name": "r²SCAN+rVV10 by independent particles, moved to HSE06's gap, without excitons, local fields, phonons or spin–orbit coupling", "program": "dft", "known_error": "In our tests on 54 crystals with direct gaps over 1.2 eV, it missed the refractive index measured below the gap by 3% on average, while Abbe numbers were about a quarter too high, and absorption near the edge was often only half the measured."}, "notes": ["Local fields, which are strong in a molecule or a molecular ion, would lower the index most along its bonds, and can halve the birefringence. If p, d or f levels of I form a band edge, spin–orbit coupling mixes them, which can shrink the spread between polarisations.", "The onsets share the error of HSE06's gap. In our tests on 80 compounds of Cu or Ag, HSE06 missed the measured gap by 0.35 eV on average, and was usually too narrow.", "Coordinates of k are in the reciprocal axes of the conventional cell.", "The remaining notes are on the crystal's structure and ground state.", "The ground state's two gaps alone don't show whether spin–orbit coupling has inverted the bands.", "r²SCAN+rVV10 puts Cu's and Ag's filled d levels too high, so such a compound's gap is typically 1 to 2 eV too narrow, and can close.", "With spin–orbit coupling a gap in r²SCAN+rVV10 is usually too narrow, unless the bands are inverted, so it needn't be nearer the real one than the gap without."], "caution": "Some of these results are doubtful; see the notes after them.", "values": {"refractive_index_at_long_wavelengths": 3.28, "electronic_permittivity": 11.4, "refractive_index_at_589_nm": 0.9, "refractive_index_at_589_nm_by_polarisation": {"across c": 0.15, "along c": 2.41}, "birefringence_at_long_wavelengths": 1.626, "birefringence_at_589_nm": 2.268, "abbe_number": null, "onset_of_direct_absorption_at_1_per_μm_eV": 0.8, "onset_above_band_gap_eV": 0.07, "onset_of_direct_absorption_at_10_per_μm_eV": 0.9, "direct_absorption_at_589_nm_per_μm": 27, "efficiency_of_an_ideal_solar_cell_0.5_μm_thick_by_direct_absorption_percent": 22.7}, "structure": {"cell": {"a": 7.612, "c": 10.676}, "sites": [["Cs", "4d", 0, 0.5, 0.25], ["Cu", "2a", 0, 0, 0], ["I", "2b", 0, 0, 0.5], ["Cl", "4e", 0, 0, 0.2638], ["Cl", "8h", 0.2051, 0.2051, 0]], "relaxed_in": "r²SCAN+rVV10", "starting_structure": "a calculated one from the Alexandria database"}, "ground_state": {"method": "r²SCAN+rVV10", "program": "dft", "energy_above_hull_meV_per_atom": 32, "magnetic_order": "none"}, "notes_on_the_results": {"notes": ["Every transition is moved up by 0.40 eV, which makes the least direct gap 0.80 eV, as in HSE06. The band gap in HSE06 is 0.73 eV, and without phonons nothing is absorbed between the two.", "The transition across r²SCAN+rVV10's least direct gap, at the zone-boundary point k = (0.5, 0.5, 0), is allowed: its Kane energy 2|p|²/m is 1.57 eV, as a mean over polarisations (2.4 across c and 0.00 along c). Another strong transition lies only 0.13 eV higher, and isn't counted.", "Some polarisation reaches 1 per μm at 0.80 eV, and at 2.42 eV all of them do, a spread of 1.62 eV. By axis, it is first reached at 0.80 eV across c and 2.42 eV along c.", "Up to 8 eV, the mean ε₂, smoothed by 0.1 eV, has peaks of 20 at 1.3 eV, 5.7 at 3.9 eV and 0.96 at 5.9 eV.", "Light of 589 nm lies above the direct gap, so the index there is the real part of a complex one, which we haven't tested and which can change fast with the wavelength. The mean index rises by 0.0178 from 656 to 486 nm, for an Abbe number of -5.5, which doesn't count, since the crystal absorbs at or near those wavelengths.", "The mean indices, the absorption, its onsets and the efficiency are from n and k averaged over the three principal polarisations, whose permittivities are the eigenvalues of the complex tensor. The electronic permittivity is the mean of those eigenvalues in the static limit, and so needn't be the mean index squared. At 589 nm the three polarisations have indices of 0.15, 0.15 and 2.41, and coefficients 4πk/λ of 41, 41 and 0.25 per μm. Where the polarisations differ much, a real film or powder can be far from their mean, depending on its grains' size and orientation. For the first and second polarisations, ε₁ is negative, and a flat face would reflect 88% of the light, so the coefficient says how fast light dies away inside the crystal, and not how much of a beam is absorbed. Strong transitions at lower photon energies push at least one polarisation's ε₁ near or below zero there. Local fields and those transitions' lifetimes would move and weaken that resonance, so the values at this wavelength are only rough.", "Sunlight (AM1.5G) offers 58.7 mA/cm² above the band gap of 0.73 eV, of which a film 500 nm thick on a mirror, with no reflection at its front, absorbs 54.2 by direct transitions. With only the radiative loss of a perfect absorber with that gap, a film's efficiency would be 22.7%.", "Spin–orbit coupling, which is left out, narrows the least direct gap by 0.21 eV, and may move the onsets by as much."]}, "run_times": {"this_property": ["HSE06 single point with band energies (10 atoms, 75 k-points, bands at 5 k-points): 14 s on 16 vCPUs (AMD EPYC).", "HSE06 single point (10 atoms, 75 k-points): 11 s on 16 vCPUs (AMD EPYC).", "r²SCAN+rVV10 single point with independent-particle optics (10 atoms, 5×5×5 k-mesh, 103 bands, k·p interpolation between the k-points): 22 s on 4 vCPUs (AMD EPYC).", "r²SCAN+rVV10 single point with independent-particle optics (10 atoms, 5×5×5 k-mesh, 1 k-point for the optics, 14 empty bands): 24 s on 4 vCPUs (AMD EPYC).", "Together these used 9.7 vCPU-minutes."]}}